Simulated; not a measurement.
{"formula": "Ba3Al3P5", "space_group": "R-3c", "property": "surface energy and band edges", "of": {"face": "(1 0 -1 1)", "terminations": ["Ba, with BaP (out of BaAlP) at 0.30 Å and Ba at 0.61 Å beneath it as cut", "Al (out of BaAlP), with P at 0.54 Å beneath it as cut"]}, "method": {"name": "r²SCAN+rVV10 on a slab", "program": "dft"}, "notes": ["The cut isn't flat, but goes round some atoms.", "The cut breaks 13.0 Ba–P (3.15 to 3.76 Å) and 1.9 Al–P (2.32 to 2.44 Å) bonds per nm², for the two new faces together.", "The slab's two sides differ, so its energy and stress are their means, and any pair of numbers is in the order of the terminations.", "The slab is bare and stoichiometric. A learned potential (PET-OMat) chose its cut.", "The remaining notes are on the crystal's structure and ground state.", "The gap in r²SCAN+rVV10 is typically 20 to 30% too narrow, by our tests."], "caution": "Some of these results are doubtful; see the notes after them.", "values": {"mean_surface_energy_J_per_m2": null, "ionisation_energy_eV": null, "electron_affinity_eV": null}, "structure": {"cell": {"a": 14.593, "c": 29.032}, "sites": [["Ba", "6a", 0, 0, 0.25], ["Ba", "12c", 0, 0, 0.1006], ["Ba", "36f", 0.0231, 0.473, 0.3262], ["Al", "18e", 0.2704, 0, 0.25], ["Al", "36f", 0.0311, 0.4763, 0.0485], ["P", "18e", 0.6347, 0, 0.25], ["P", "36f", 0.0416, 0.2269, 0.9303], ["P", "36f", 0.0634, 0.2018, 0.3116]], "relaxed_in": "r²SCAN+rVV10", "starting_structure": "a measured one from the Crystallography Open Database", "slab": {"atoms": 132, "thickness_A": 23.2, "surface_cell": {"a": 12.83, "b": 12.83, "gamma": 110.7}}}, "ground_state": {"method": "r²SCAN+rVV10", "program": "dft", "energy_above_hull_meV_per_atom": 0, "magnetic_order": "none"}, "notes_on_the_results": {"notes": ["As cut, the slab has an electric field inside, from a polar cut or from charge that passes between its sides, and it wasn't relaxed. Another termination of this face needn't have one. Such a field tilts a slab's levels, and makes its energy depend on its thickness. So its figures are unreliable, and none is given as a value."], "on_the_method": {"known_error": "None applies, since it gives no value."}}, "run_times": {"this_property": ["The learned potential PET-OMat, first guess at the structure, which DFT may not use (66 atoms): 9 s on 4 vCPUs (Intel Xeon).", "The learned potential PET-OMat, screening and relaxations of candidate slabs, 5 runs: from 8 s (at most 128 atoms) to 19 min (at most 200 atoms, 11 faces) on 16 vCPUs, summing to 24 min.", "r²SCAN+rVV10 relaxation in a fixed cell, 8 runs (4 k-points, cell with vacuum): from 35 s (66 atoms, 6 steps) to 5.0 min (198 atoms, 4 steps) on 16 vCPUs, summing to 16 min.", "r²SCAN+rVV10 single point, 20 runs: from 9 s (66 atoms, 1 k-point, cell with vacuum) to 6.4 min (132 atoms, 25 k-points, cell with vacuum) on 16 vCPUs, summing to 28 min.", "r²SCAN+rVV10 single point with band energies, 5 runs: from 10 s (66 atoms, 9 k-points, bands at 1 k-point) to 7.4 min (132 atoms, 4 k-points, bands at 14 k-points, cell with vacuum) on 16 vCPUs, summing to 20 min.", "HSE06 single point with band energies (66 atoms, 4 k-points, bands at 1 k-point): 39 s on 32 vCPUs (Intel Xeon).", "HSE06 single point, 4 runs (1 k-point, cell with vacuum): from 31 s (66 atoms) to 1.9 min (132 atoms) on 16 vCPUs (AMD EPYC), summing to 5.0 min.", "Together these used 25 vCPU-hours.", "These runs were for 6 cuts of its faces together."]}}